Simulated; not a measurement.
{"property": "adsorption energy", "adsorbate": "O3", "adsorbate_name": "ozone", "adsorbate_formula": "O3", "surface": "bare cubic TaN(100), distorted", "series": ["Adsorption of oxidants on bare cubic TaN(100), distorted, changing the oxidant", "Adsorption of O3 on the bare (100) faces of cubic nitrides and carbides, changing the compound"], "definition": "The energy of the slab with one adsorbate, less those of the relaxed clean slab and the free adsorbate, so that a negative one means binding. It has no zero-point, thermal or spin–orbit term.", "method": "Plane-wave PAW DFT, with a dipole correction and Gaussian smearing of 0.2 eV, extrapolated to none. r²SCAN+rVV10 relaxed the slabs at a cutoff of 570 eV with a Γ-centred 3×3 mesh. rev-vdW-DF2 and vdW-DF2 each relaxed the lowest structure and its references again, with no search of its own (so a looser form may be lower in it) and with the slab scaled to its own lattice, at 510 eV (570 for vdW-DF2). The free adsorbate is in a box, at Γ with 0.01 eV of smearing. The DFT code's cutoffs are the middle of a smooth edge, and its single points have its search for lower electronic states. The slab's runs have no spin.", "slab": "The slab was cut from the bulk crystal, with 3 atomic layers. The lowest is held at the bulk's places. The best arrangements from annealing with the learned potential PET-MAD-S were at most 0.01 eV lower in DFT. Its cell has 48 Ta and 48 N, and one adsorbate on one side, which is 0.65 per nm².", "search": "The learned potential PET-MAD with D3 and another learned potential proposed poses from 208 starts and 24 further moves. DFT took a few steps in 10 trials, and went on to relax 3. The search was for the whole molecule, and didn't look for its reactions, whose products may lie much lower. Starts were put in contact, so a barrier may lie between the gas and a structure here.", "known_errors": "Against 5 measured energies of small molecules on RuO₂, IrO₂ and TiN, r²SCAN+rVV10 failed our check. It missed them by 0.47 eV on average (41% of their mean), mostly binding too strongly. The other methods' errors in the energies were 31% in rev-vdW-DF2, 17% in vdW-DF2 and 36% in RPBE. Against the RPA on its own structures, on Cu, Ru, Mo and TiN, r²SCAN+rVV10 bound molecules more strongly by 0.42 eV on average (44%, in 38 cases), and atoms and radicals by 0.45 eV (12%, in 17). rev-vdW-DF2 did so by 21% and 13%. In 70 random cases, two searches that were at least as thorough as this one differed by over 0.05 eV in five (by up to 1.2 eV, or about 50%), and in a sixth only one of them found a minimum with the molecule whole. So a lower structure is missed in a few per cent or more. In 25 cases, 1.3 to 2 times the area moved the energy by 0.02 eV on average (1%), and 0.19 at most. On ten metallic faces two more held layers moved CO's and O's energies by 0.06 eV on average (2%), and by 0.13 at most. ", "notes": ["Real cubic TaN has vacancies. This perfect, thin slab distorts, which lifts one top N in four and lowers the energy by about 0.17 eV for each top Ta. That pattern is this cell's, not a measured one, and an adsorbate can change it.", "The energies here count from a higher, metastable form."], "adsorption_energy_eV": {"r²SCAN+rVV10": -6.08, "rev-vdW-DF2": -5.46, "vdW-DF2": null}, "why_null": {"vdW-DF2": "It didn't keep this form in that functional. It is split into 3 × O (bonded to the surface's Ta). Within the adsorbate 2 O–O bonds opened. Within the slab 6 Ta–N bonds opened and 1 Ta–N bond formed."}, "agreement": "The 2 functionals agree on the sign. They span 0.62 eV, or 10% of r²SCAN+rVV10's value.", "lower_product_from_another_start": {"about": "So in r²SCAN+rVV10 the whole adsorbate is at best metastable. The barrier to this wasn't calculated and may be high, and other products may lie lower.", "binding": "It is split into 3 × O (bonded to the surface's Ta). Within the adsorbate 2 O–O bonds opened. Within the slab 6 Ta–N bonds opened.", "energy_from_the_same_zero_eV": {"r²SCAN+rVV10": -15.47, "rev-vdW-DF2": -13.75, "vdW-DF2": null}, "why_null": {"vdW-DF2": "In that functional 11 of the slab's bonds opened, against 6. The clean slab has lower forms in it, so its energy probably isn't that of the reaction alone."}}, "log10_of_the_desorption_rate_per_s": {"about": "Only an estimate, which takes the binding energy for the barrier. Its prefactor of 1e16 per second is assumed, and could be off by two or three powers of ten. Each 0.1 eV of error in the energy is about another, and r²SCAN+rVV10 mostly binds too strongly, so the true rate is probably higher, and may lie outside the range. A reaction may come first.", "150 °C": {"r²SCAN+rVV10": -56, "range_over_the_functionals": [-56, -49]}, "300 °C": {"r²SCAN+rVV10": -37, "range_over_the_functionals": [-37, -32]}}, "in_r²SCAN+rVV10": {"geometry": {"about": "A bond here is a distance within 0.4 Å of the sum of two covalent radii, or 0.3 Å with H.", "binding": "2 of its O are each bonded to 1 Ta of the surface.", "bonds_to_the_surface": {"adsorbate O (which had bonds to 1 O) to surface Ta (which had 5 N among its neighbours)": {"ang": [1.94, 1.94], "bond_index_ICOBI": [0.91, 0.91]}}, "height_of_its_lowest_O_over_the_outermost_N_ang": 1.55, "its_most_changed_bonds_free_and_adsorbed_ang": {"O–O": [[1.257, 1.453], [1.257, 1.453]]}, "largest_move_in_the_slab_but_for_H_ang": {"N": 0.32}, "shortest_distance_to_its_periodic_images_ang": 10.02}, "parts_of_the_energy_eV": {"straining_the_slab": 0.83, "straining_the_adsorbate": 1.45, "joining_the_two_in_those_shapes": -8.36}, "rVV10's_term_within_the_whole_eV": -0.19, "bader_charges_e": {"net_on_the_adsorbate's_atoms": -1.28, "at_its_closest_bonds_before_and_after": {"adsorbate O (which had bonds to 1 O)": [-0.12, -0.62], "surface Ta (which had 5 N among its neighbours)": [1.82, 2.09]}}, "dipole_of_the_free_adsorbate_debye": 0.65, "work_function_clean_and_covered_eV": [3.35, 3.94], "d_band_centre_of_the_clean_site_from_the_fermi_level_eV": {"Ta": 0.56}, "vibrations": {"about": "Harmonic and unscaled. The slab is fixed. Modes against the surface are rough, and those under 100 cm⁻¹ aren't listed.", "free_per_cm": [1244, 1152, 749], "adsorbed_per_cm": [825, 543, 524, 477, 417, 244, 214, 207, 115], "change_of_zero_point_energy_on_adsorption_eV": 0.03}, "structure": {"about": "In Å, from the slab's nearest atom, with z along the outward normal.", "cell_ang": [[12.409, 0.0, 0.0], [0.0, 12.409, 0.0], [0.0, 0.0, 22.0]], "adsorbate": ["O -0.18 0.22 1.92", "O 0.25 1.42 2.62", "O -0.18 2.61 1.92"], "nearest_atoms_of_the_slab": ["Ta 0.00 0.00 0.00", "Ta 0.00 2.84 0.00", "N 1.67 1.42 0.16", "N -1.73 1.42 -0.23", "N 1.45 -1.69 0.03", "N 1.45 4.53 0.03", "N -1.64 4.53 -0.12", "N -1.64 -1.69 -0.12", "Ta -3.29 3.08 -0.25", "Ta -3.30 -0.24 -0.25", "Ta 2.98 -0.17 -0.28", "Ta 2.98 3.01 -0.28"]}}, "as_the_other_functionals_relaxed_it": {"rev-vdW-DF2": {"lattice_longer_by_percent": 0.4, "bond_from_its_O_to_Ta_ang": 1.94}}, "orbital_levels_from_the_vacuum_eV": {"about": "An empty level within 1.2 eV of the vacuum is left out.", "r²SCAN+rVV10": {"free_adsorbate": {"highest_filled": -8.2, "lowest_empty": -6.0}}}, "runs_below": "They are those on the slab with its adsorbate, and any that ran out of memory. The references' had like inputs, and are left out with their warnings. The first steps were stopped after six on purpose, which the DFT code can call a failure.", "run_times": ["run in the DFT code that needed more memory, 18 runs: 147 to 469 s each on 8 vCPUs (AMD EPYC).", "relaxations with a learned potential, and not DFT (99 atoms): 52 s on one shared H100.", "search for poses with the learned potential PET-MAD-S 1.6.0 and D3 (99 atoms): 769 s on 16 vCPUs (AMD EPYC).", "r²SCAN+rVV10 first steps from several poses in the DFT code, 4 runs (99 atoms): 529 to 1,832 s each on 16 vCPUs (AMD EPYC).", "r²SCAN+rVV10 relaxation, 3 runs (99 atoms): 388 to 631 s each on 16 vCPUs (AMD EPYC, Intel Xeon).", "r²SCAN+rVV10 forces at displaced structures, for vibrations, in the DFT code (99 atoms): 3,126 s on 16 vCPUs (AMD EPYC).", "r²SCAN+rVV10 single point, 2 runs (99 atoms): 562 to 804 s each on 16 vCPUs (AMD EPYC).", "rev-vdW-DF2 relaxation, 2 runs (99 atoms): 651 to 809 s each on 16 vCPUs (AMD EPYC).", "rev-vdW-DF2 single point, 2 runs (99 atoms): 121 to 145 s each on 16 vCPUs (AMD EPYC).", "vdW-DF2 relaxation, 2 runs (99 atoms): 743 to 1,113 s each on 16 vCPUs (AMD EPYC).", "vdW-DF2 single point, 2 runs (99 atoms): 154 to 249 s each on 16 vCPUs (AMD EPYC)."]}